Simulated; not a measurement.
{"formula": "Mg(OH)2", "space_group": "P-3m1", "property": "the elastic constants, and the bulk, shear and Young's moduli", "method": {"name": "small strains, starting from the crystal as relaxed in revTPSS", "program": "VASP 6.6.1", "run_in": "revTPSS", "as_run": ["VASP strained the relaxed crystal, in revTPSS."], "by_quantity": ["bulk modulus: revTPSS, Hill's mean"], "in_general": "The cell is strained slightly along each independent direction, its atoms are relaxed, and the elastic constants are read from the stresses, in the ground state's own method and magnetic order. The moduli are Hill's means for a dense polycrystal at 0 K. They say how a perfect crystal gives at first, and nothing of when it yields or breaks. Our DFT code, VASP or ABINIT gives the forces and stresses, and our own scripts fit the constants to them. Outside our DFT code they also relax the atoms, and they correct VASP's stress for its cutoff."}, "notes": ["VASP strained the relaxed crystal, in revTPSS."], "caution": "Some of these results are doubtful; see the notes after them.", "values": {"bulk_modulus_in_GPa": 48, "shear_modulus_in_GPa": 39, "Young's_modulus_in_GPa": 91}, "structure": {"cell": {"a": 3.16, "c": 4.694}, "sites": [["Mg", "1a", 0, 0, 0], ["O", "2d", "1/3", "2/3", 0.2214], ["H", "2d", "1/3", "2/3", 0.4276]], "relaxed_in": "revTPSS", "starting_structure": "a measured one from the Crystallography Open Database"}, "notes_on_the_results": {"notes": ["Elastic constants in GPa (atoms relaxed under strains of about 1%, x along a and y in the plane of a and b): C₁₁ = 159, C₁₂ = 45.8, C₁₃ = 9.7, C₃₃ = 53.2, C₄₄ = 26.2, C₁₄ = −1.5.", "A polycrystal, by Hill's mean: bulk modulus 47.5 GPa, shear modulus 38.6 GPa, Young's modulus 91.1 GPa, Poisson's ratio 0.18. The crystal is so anisotropic that the mean is only a rough guide, since Reuss's and Voigt's bounds put the bulk modulus between 39.3 and 55.7 GPa."]}, "run_times": {"this_calculation": ["The learned potential PET-OMat, finite-difference Hessian to precondition DFT's relaxation, 5 runs (5 atoms): 9 to 10 s each on 4 vCPUs (Intel Xeon), summing to 46 s.", "VASP, revTPSS relaxation in a fixed cell for the elastic constants, 5 runs (5 atoms, 450 k-points): from 30 s (1 step) to 76 s (3 steps) on 4 vCPUs (Intel Xeon), summing to 4.9 min.", "Together these used 23 vCPU-minutes."]}}